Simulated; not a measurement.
{"formula": "SnRuSbO6", "space_group": "P4_2nm", "property": "effective masses", "method": {"name": "r²SCAN without spin–orbit coupling or phonons, as the bare bands' conductivity masses, averaged over each edge's carriers at 300 K", "program": "The DFT code and BoltzTraP2 26.3.1", "known_error": "We have no test on magnets or on bands as narrow as its holes', whose masses depend strongly on the functional, and whose real carriers often hop as small polarons."}, "notes": ["A carrier's mass is the harmonic mean over directions.", "The distance to the next band is the least at one k-point, among the states within 0.1 eV of the edge.", "The masses are averaged over magnetic domains.", "Spin–orbit coupling on its heavy atoms can change the masses markedly.", "The moments are held in their order, which a real crystal may have lost at 300 K. Another order, even of nearly the same energy, can halve or double a heavy mass.", "Values are capped at 50 mₑ. A heavier mass is only rough, and the interpolation's noise can make it far too light.", "The remaining notes are on the crystal's structure and ground state.", "The magnetic orders were compared without spin–orbit coupling, which is strong on Ru, and can change which is lowest.", "r²SCAN can choose the wrong magnetic order, or give one to a crystal that really has none."], "caution": "Some of these results are doubtful; see the notes after them.", "structure": {"cell": {"a": 4.674, "c": 9.517}, "sites": [["Sn", "2a", 0, 0, 0], ["Ru", "2a", 0, 0, 0.3327], ["Sb", "2a", 0, 0, 0.6664], ["O", "4c", 0.1898, 0.1898, 0.5029], ["O", "4c", 0.1976, 0.1976, 0.1663], ["O", "4c", 0.1947, 0.1947, 0.8294]], "relaxed_in": "r²SCAN", "starting_structure": "a calculated one from the Alexandria database"}, "values": {"electron_mass_mₑ": 0.35, "electron_masses_by_direction_mₑ": {"in the ab plane": 0.35, "along c": 0.33}, "electron_density_of_states_mass_mₑ": 0.34, "effective_density_of_conduction_states_at_300_K_per_cm3": 4.9e+18, "distance_to_the_next_conduction_band_of_its_spin_eV": 0.33, "hole_mass_mₑ": 3.7, "hole_masses_by_direction_mₑ": {"in the ab plane": 2.5, "along c": "over 50"}, "hole_density_of_states_mass_mₑ": 6.3, "effective_density_of_valence_states_at_300_K_per_cm3": 3.9e+20, "distance_to_the_next_valence_band_of_its_spin_eV": 0.0}, "ground_state": {"method": "r²SCAN", "program": "dft", "energy_above_hull_meV_per_atom": 19, "magnetic_order": "antiferromagnetic", "kind_of_order_is_decided_in_this_method": false}, "notes_on_the_results": {"notes": ["Holes: 2.52 mₑ in the ab plane and 52 along c, with a harmonic mean of 3.68. Their density-of-states mass, with all bands and valleys, is 6.25 mₑ. Two bands of one spin meet at the edge.", "The gap of these bands, 0.37 eV, is well under HSE06's, 1.60, but HSE06 can overstate the gaps of such compounds, so either may be the nearer.", "The real crystal may be a metal, without these band edges.", "The magnetic cell is twice as large as the crystal's primitive cell. That folds the bands, so the next band can be the same one, brought from another wavevector.", "The remaining notes are on the crystal's structure and ground state.", "The magnetic order is undecided, since the lowest states are too close to rank with confidence.", "The gap depends on the order: in r²SCAN and on the same k-points, another state, with a net moment of 1.0 μB per formula unit, has a gap that is 0.15 eV narrower.", "The ground state's band edges weren't searched for again with spin–orbit coupling, so its gap with that may be too wide.", "Without a U, the gap in r²SCAN of a compound with moments on an open d shell can be several times too narrow."]}, "run_times": {"this_property": ["r²SCAN single point with band energies, 7 runs (36 atoms, 96 k-points, spin-polarised): from 47 s (bands at 1 k-point) to 5.4 min (bands at 320 k-points) on 16 vCPUs (AMD EPYC), summing to 21 min.", "BoltzTraP2, band interpolation and Boltzmann transport (36 atoms, 12 bands, 523 irreducible k-points): 18 s on 4 vCPUs (AMD EPYC).", "Together these used 5.5 vCPU-hours."]}}